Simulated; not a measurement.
{"formula": "RbCo(SeO4)2", "space_group": "P-1", "property": "electric field gradients and quadrupole couplings", "method": {"name": "r²SCAN+U (U = 2.3 eV on Co)", "program": "dft", "known_error": "In our tests on 74 crystals, none a known magnet or with a U, 83 quadrupole couplings lay typically 10% from the measured ones, but small ones can be far off, and in four salts with nearly degenerate d orbitals Fe's Mössbauer splittings were mostly 1.6 to 3 times too large."}, "notes": ["The gradients are for atoms at rest. Vzz is the tensor's principal value of largest size. A coupling is the size of eQVzz/h, for the isotope's tabulated quadrupole moment Q (Stone, IAEA, INDC(NDS)-0833, 2021). A site's number counts its element's sites in the structure's order.", "The gradients are those of the magnetic state, whose order, uneven filling of the orbitals or slight distortion can give a site a gradient or an asymmetry that the structure's symmetry forbids. Where it makes a site's atoms differ, the largest is given. An NQR line leaves out the hyperfine field of that order, which would split it.", "The remaining notes are on the crystal's structure and ground state.", "The crystal's structure is within 0.1 Å of space group P-3.", "In our tests on oxides, the gap in r²SCAN with a U missed measured ones by 0.5 eV on average, and was about as often too wide as too narrow.", "r²SCAN+U can choose the wrong magnetic order, or give one to a crystal that really has none.", "With a U, an order of the d orbitals can distort a crystal far more than it really does."], "caution": "The crystal's structure or ground state is in some doubt; see the notes after the results.", "structure": {"cell": {"a": 4.937, "b": 4.974, "c": 8.61, "alpha": 89.78, "beta": 89.77, "gamma": 60.33}, "sites": [["Rb", "1a", 0, 0, 0], ["Co", "1b", 0, 0, 0.5], ["Se", "2i", 0.3341, 0.3357, 0.6999], ["O", "2i", 0.0359, 0.3006, 0.6381], ["O", "2i", 0.3073, 0.6627, 0.6367], ["O", "2i", 0.3312, 0.9638, 0.3597], ["O", "2i", 0.3333, 0.3358, 0.8879]], "relaxed_in": "r²SCAN+U (U = 2.3 eV on Co)", "starting_structure": "a calculated one, made by putting other elements into a structure from the Materials Project or the Crystallography Open Database and relaxing it with the learned potential PET-OMat"}, "values": {"sites": {"Rb": {"Vzz_1e21_V_per_m2": 4.63, "asymmetry": 0.0, "isotope": "87Rb", "quadrupole_coupling_size_MHz": 15.0, "highest_NQR_line_MHz": 7.48}, "Co": {"Vzz_1e21_V_per_m2": 21.4, "asymmetry": 0.05, "Vzz_axis": "at 46° to its shortest bond (to O)", "isotope": "59Co", "quadrupole_coupling_size_MHz": 217, "highest_NQR_line_MHz": 46.6}, "Se": {"Vzz_1e21_V_per_m2": -6.38, "asymmetry": 0.23}, "O1": {"Vzz_1e21_V_per_m2": 17.6, "asymmetry": 0.27, "isotope": "17O", "quadrupole_coupling_size_MHz": 10.9, "highest_NQR_line_MHz": 3.21}, "O2": {"Vzz_1e21_V_per_m2": 17.4, "asymmetry": 0.18, "isotope": "17O", "quadrupole_coupling_size_MHz": 10.8, "highest_NQR_line_MHz": 3.21}, "O3": {"Vzz_1e21_V_per_m2": 17.0, "asymmetry": 0.24, "isotope": "17O", "quadrupole_coupling_size_MHz": 10.6, "highest_NQR_line_MHz": 3.13}, "O4": {"Vzz_1e21_V_per_m2": 17.8, "asymmetry": 0.01, "isotope": "17O", "quadrupole_coupling_size_MHz": 11.0, "highest_NQR_line_MHz": 3.3}}}, "ground_state": {"method": "r²SCAN+U", "program": "dft", "energy_above_hull_meV_per_atom": 13, "magnetic_order": "ferromagnetic", "kind_of_order_is_decided_in_this_method": false}, "notes_on_the_results": {"notes": ["By Löwdin's projections, Co's d orbitals hold 6.80 electrons, and dxy + dx²−y² − (dxz + dyz)/2 − dz² is +0.73, with z along the axis of Vzz. These counts move charge from anions to cations, so they compare only between sites with like neighbours, and to about 0.03 electron. A positive imbalance makes Vzz more positive, but uneven p orbitals, which aren't counted, often outweigh it.", "The remaining notes are on the crystal's structure and ground state.", "The crystal's relaxation began in space group P-3 with 12 atoms in the primitive cell, and didn't keep that symmetry.", "The magnetic order is undecided, since the lowest states are too close to rank with confidence.", "The gap depends on the order: in r²SCAN+U and on the same k-points, another state, with opposed spins and no net moment, has a gap that is 0.05 eV wider.", "The electrons with a U may settle in several states, and this is the lowest that a search found in this cell."]}, "run_times": {"this_property": ["r²SCAN+U single point with electric field gradients (12 atoms, 256 k-points, spin-polarised): 37 s on 16 vCPUs (Intel Xeon).", "r²SCAN+U single point (12 atoms, 256 k-points, spin-polarised): 44 s on 16 vCPUs (Intel Xeon).", "Together these used 22 vCPU-minutes."]}}